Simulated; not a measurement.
{"formula": "V7Sn", "space_group": "I4/mmm", "property": "surface energy and work function", "of": {"face": "(1 0 1)", "termination": "half a plane of Sn, with V at 0.56 Å beneath it as cut"}, "method": {"name": "r²SCAN on a slab", "program": "dft", "known_error": "In our r²SCAN tests on four faces of Fe and Ni, work functions were 0.25 to 1.0 eV too low, and Fe's mean surface energy matched measurement; other magnets' are untested."}, "notes": ["The slab was started in the crystal's magnetic order, and no other was tried at the face.", "The surface stress is rough: in our test on one face of a metal, it went from 0.8 to 1.9 N/m with the mesh and the thickness.", "The moments are sizes, for each element's outermost atoms, however deep those lie. Each is within a sphere whose radius is about 0.4 of its atom's shortest bond, so a change in that bond at the face changes the value by that alone.", "The cut leaves half of one plane on each side, and a face that ends in a whole plane can have very different values.", "The cut breaks 42.1 V–V (2.55 to 3.05 Å) and 24.5 V–Sn (2.75 to 3.14 Å) bonds per nm², for the two new faces together.", "The slab is bare and stoichiometric. A learned potential (PET-OMat) chose its cut and starting positions, from which r²SCAN relaxed it. A reconstruction may have been missed, and no other thickness was tried.", "The values leave out spin–orbit coupling.", "The remaining notes are on the crystal's structure and ground state.", "r²SCAN can give a metal moments that are too large, or that the real one lacks, and can choose the wrong order."], "caution": "Some of these results are doubtful; see the notes after them.", "values": {"surface_energy_J_per_m2": 2.3, "work_function_eV": 4.31, "tensile_surface_stress_averaged_over_directions_N_per_m": 1.0, "outer_atoms_move_out_from_slab_middle_A": {"Sn": -0.04}, "moment_within_spheres_of_topmost_atoms_μB": {"V": 1.72}, "their_moment_within_spheres_in_the_crystal_μB": {"V": 1.13}}, "structure": {"cell": {"a": 4.309, "c": 12.468}, "sites": [["V", "2a", 0, 0, 0], ["V", "4e", 0, 0, 0.248], ["V", "8g", 0, 0.5, 0.1378], ["Sn", "2b", 0, 0, 0.5]], "relaxed_in": "r²SCAN", "starting_structure": "a calculated one from the Alexandria database", "slab": {"atoms": 48, "thickness_A": 12.2, "surface_cell": {"a": 6.94, "b": 8.66, "gamma": 71.8}}}, "ground_state": {"method": "r²SCAN", "program": "dft", "energy_above_hull_meV_per_atom": 10, "magnetic_order": "ferrimagnetic", "kind_of_order_is_decided_in_this_method": false}, "notes_on_the_results": {"notes": ["Another cut of this face, which the learned potential puts about as low or lower, wasn't calculated to the end or failed a check.", "The remaining notes are on the crystal's structure and ground state.", "The magnetic order is undecided, since most of the net moment is that of V spins, alone or in chains or layers, on which the other spins' couplings largely cancel, and no order was obtained that differs only in that these alternate.", "In its magnetic order, a distortion strains the crystal by up to 0.4%, which is averaged out in the structure that is given."]}, "run_times": {"this_property": ["The learned potential PET-OMat, first guess at the structure, which DFT may not use (8 atoms): 11 s on 4 vCPUs (AMD EPYC).", "The learned potential PET-OMat, screening and relaxations of candidate slabs, 3 runs (at most 96 atoms): from 28 s (1 face) to 2.4 min (14 faces) on 16 vCPUs, summing to 3.6 min.", "r²SCAN relaxation in a fixed cell, 4 runs (spin-polarised, cell with vacuum): from 94 s (16 atoms, 81 k-points, 5 steps) to 12 min (24 atoms, 81 k-points, 22 steps) on 16 vCPUs, summing to 22 min.", "r²SCAN single point, 8 runs (spin-polarised): from 47 s (8 atoms, 1,859 k-points) to 3.6 min (16 atoms, 896 k-points) on 16 vCPUs, summing to 14 min.", "Together these used 10 vCPU-hours.", "These runs were for 4 cuts of its faces together."]}}